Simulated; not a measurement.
{"formula": "CaRhAs", "space_group": "P-62m", "property": "optical response and colour of a metal", "method": {"name": "r²SCAN", "program": "dft", "known_error": "In our tests on 21 metals, its reflectance near 633 nm missed the measured one by 4 percentage points in the median, but by 19 to 28 in copper, TiN and AuAl₂, and in an earlier test by 38 in VN."}, "notes": ["The spectrum is that of independent particles, without local fields or spin–orbit coupling. The free electrons' damping isn't calculated, but taken as 0.1 eV. The transitions between bands are smeared by 0.1 eV, and their lifetimes, which would smooth peaks and dips, are left out.", "A reflectance is a flat surface's at normal incidence, and the colour is that of its mirror reflection in daylight. They and ε are means over polarisations. The film is free-standing and has that mean ε, and the sunlight is AM1.5G. The sphere is far smaller than the wavelength, and a value for a range is a mean over photon energy.", "The lowest plasmon is taken as the first energy at which ε₁ rises through zero with an ε₂ under 2, or under 5 if that zero is sharp. The strongest peak of energy loss can lie far higher. Over 8 eV ε₁ often grazes zero, so the plasmon can be many eV wide, and another zero could have counted. Its energy hasn't been tested against measurement."], "caution": "Some of these results are doubtful; see the notes after them.", "values": {"unscreened_plasma_energy_of_free_electrons_eV": 3.8, "least_unscreened_plasma_energy_over_polarisations_eV": 1.0, "polarisation_of_plasmon_and_onset": "along c", "lowest_plasmon_eV": 14.97, "interband_onset_eV": null, "reflectance_percent": {"450 nm": 38, "550 nm": 40, "633 nm": 48, "650 nm": 50}, "permittivity_at_633_nm": {"ε1": 1.4, "ε2": 11}, "interband_ε2": {"0.5 eV": 7.7, "0.75 eV": 19, "1 eV": 20, "1.25 eV": 20, "1.5 eV": 20, "2 eV": 11, "3 eV": 6.5, "5 eV": 7.7}, "colour_CIELAB": {"L*": 70, "a*": 4, "b*": 5, "C*": 6}, "sunlight_absorbed_by_an_opaque_piece_percent": 47, "daylight_through_a_10_nm_film_percent": 37, "width_of_hyperbolic_range_eV": 0.59, "absorption_of_a_small_sphere_in_water_um2_per_um3": {"400 to 700 nm": 23, "700 to 1350 nm": 6.2}, "mean_interband_ε2_from_800_to_2500_nm": 19}, "structure": {"cell": {"a": 6.864, "c": 4.067}, "sites": [["Ca", "3f", 0.4209, 0, 0], ["Rh", "3g", 0.7699, 0, 0.5], ["As", "1a", 0, 0, 0], ["As", "2d", "1/3", "2/3", 0.5]], "relaxed_in": "r²SCAN", "starting_structure": "a calculated one from the Alexandria database"}, "ground_state": {"method": "r²SCAN", "program": "dft", "energy_above_hull_meV_per_atom": 13, "magnetic_order": "none"}, "notes_on_the_results": {"notes": ["The free electrons' plasma energy is 3.80 eV (1.0 across c and 6.4 along c). The plasmon is given for light polarised along c, where the crystal conducts best. That polarisation's ε₁ first rises through zero at 2.21 eV, but with an ε₂ of 3.7 that is too damped to count as a plasmon. With such a loss a zero counts only if its width is under a fifth of its energy, and this one's width is 0.77 eV. The lowest zero that is sharp, or has little loss, is the plasmon at 14.97 eV.", "Up to 8 eV, the mean ε₂ of the transitions between bands has local peaks of 24 at 1.4 eV and 11 at 4.0 eV. For light polarised along c, the ε₂ of the transitions between bands is already over 1 at 0.3 eV, the lowest energy that is looked at, so no onset is given. A clear window, in which it stays under 1 just above the plasmon, is looked for only where the plasmon lies under 5 eV.", "At 633 nm, by axis, ε is 4.1 + 14i across c and −4.0 + 4.3i along c. Depending on the polarisation, it reflects 44% across c and 56% along c, a contrast of 12 points.", "Between 0.5 and 5 eV, a small sphere of it in water absorbs with its most prominent peak at 2.99 eV, where its cross-section for each volume is 30 μm² per μm³ and ε is 0.79 + 7.2i for the polarisation that absorbs most. By 5 eV that cross-section has risen further, to 55. The sphere's plasmon needs ε₁ near −3.5 and a small ε₂.", "From 0.3 eV, the lowest energy that is looked at, to 0.89 eV the crystal is hyperbolic: ε₁ is negative for one polarisation and positive for another, and in both larger in size than ε₂. The loss matters least at 0.50 eV, where ε is 38 + 9.4i across c and −144 + 38i along c. Its upper end is set by the positive ε₁, and just beyond it ε is 26 + 26i across c.", "Its free electrons move almost only along one direction. Such a metal often opens a gap by a Peierls distortion, which needs a larger cell or less symmetry than the relaxation allows."]}, "run_times": {"this_property": ["r²SCAN single point with independent-particle optics (9 atoms, 539 k-points, 144 bands, k·p interpolation between the k-points): 98 s on 4 vCPUs (AMD EPYC)."]}}